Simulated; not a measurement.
{"formula": "V5Se4", "space_group": "C2/m", "property": "lattice thermal conductivity", "of": {"temperature_K": 300}, "method": {"name": "the phonons' Boltzmann equation with three-phonon, four-phonon and isotope scattering but none by electrons or spins, and wave-like tunnelling between branches, on forces from r²SCAN", "program": "The DFT code, phono3py 4.13 and FourPhonon 1.3, with our own scripts for the force constants", "known_error": "In our test of r²SCAN near 300 K on 44 crystals that are bonded in three dimensions, it lay typically 13% above single crystals' measured values and 50% above polycrystals', and one in ten was off by a factor of 2. None of those was a metal or a magnet, or held hydrogen."}, "notes": ["The conductivity is a mean over directions, for the perfect lattice as it is at 0 K, whether or not that survives to this temperature.", "The force constants were fitted to the forces in 78 randomly displaced supercells, without the long-range forces of Born charges, which need a gap.", "The forces are those of the antiferromagnetic state that was calculated, at 0 K. Heat that the spins carry is left out, and so is their scattering of phonons. That scattering would lower the lattice's part, above all where the spins are disordered.", "In r²SCAN the crystal has no gap, or one of under 0.1 eV. Heat that electrons carry, which is most of a good metal's, is left out, and so is their scattering of phonons. In our test, InAs, InSb and black phosphorus, whose calculated gaps are under 0.1 eV, came within 13% of their measured conductivities. Cu, TiC and θ-TaN came within 15% of the lattice's part in published calculations that have that scattering, but W was 4 times as high. Al was about 2 to 3.5 times as high as published even without it. TiN, HfN, TaC and NbC, which were checked for their high values, were 4 to 9 times as high as published lattice parts.", "The strongest bonds set the cubic forces' share, which says little of a loosely held atom.", "The carriers' medians are weighted by the heat that each mode carries, and that of the free path needn't be the product of the other two. These medians follow whichever modes still carry the heat, so more scattering can raise them.", "The carriers' speed along a direction is only its part that way, and the figures that name no direction are of the mean.", "Branches are counted from the lowest at each wavevector.", "The phonons' mesh has 1,050 wavevectors, and a listed mode's share of the heat is that of all its equivalent wavevectors together. The modes nearest Γ also stand for the longer waves that the mesh misses, so their shares, and those of the lowest frequencies, depend on the mesh.", "Tunnelling between branches is in the conductivity, and is left out of the shares of the heat and of the medians. Tunnelling isn't calculated again for any figure in grains, with one isotope or without four-phonon scattering.", "The grains' walls are taken to scatter every phonon.", "The heat capacity and the diffusivity too are the vibrations' alone.", "The supercells' electrons are smeared by 0.2 eV, which weakens any anomaly that comes from the Fermi surface.", "Wavevectors q are in the reciprocal axes of the conventional cell.", "The remaining notes are on the crystal's structure and ground state.", "r²SCAN can give a metal moments that are too large, or that the real one lacks, and can choose the wrong order.", "r²SCAN's large moments on V made several metals' volumes over 5% too large in our tests."], "caution": "The crystal's structure or ground state is in some doubt; see the notes after the results.", "structure": {"cell": {"a": 12.833, "b": 3.817, "c": 9.039, "beta": 131.65}, "sites": [["V", "2a", 0, 0, 0], ["V", "4i", 0.3078, 0, 0.6913], ["V", "4i", 0.4053, 0, 0.0726], ["Se", "4i", 0.0652, 0, 0.3389], ["Se", "4i", 0.2629, 0, 0.1904]], "relaxed_in": "r²SCAN", "starting_structure": "a calculated one from the Materials Project"}, "values": {"conductivity_W_per_m_K": 7.6, "conductivity_by_axis_W_per_m_K": {"a": 5.0, "b": 11, "c": 5.7}, "principal_conductivities_W_per_m_K": [5.0, 6.6, 11], "isotopically_pure_conductivity_W_per_m_K": 7.8, "conductivity_in_100_nm_grains_W_per_m_K": 4.9, "lattice_thermal_diffusivity_mm2_per_s": 3.6, "isochoric_heat_capacity_MJ_per_m3_K": 2.09, "heat_carriers": {"median_free_path_nm": 40, "median_speed_km_per_s": 2.6, "median_lifetime_ps": 15, "percent_of_heat_capacity_that_carries_half_the_heat": 1.8}, "heat_carriers_along_the_best_direction": {"median_speed_km_per_s": 2.2, "median_lifetime_ps": 11, "percent_of_heat_capacity_that_carries_half_the_heat": 1.9}, "heat_carriers_along_the_worst_direction": {"median_speed_km_per_s": 1.5, "median_lifetime_ps": 17, "percent_of_heat_capacity_that_carries_half_the_heat": 0.78}, "frequency_below_which_heat_is_carried_cm-1": {"50%": 63, "90%": 138}, "percent_of_heat_by_frequency_cm-1": {"0 to 20": 9, "20 to 40": 18, "40 to 60": 21, "60 to 80": 18, "80 to 100": 12, "100 to 120": 7, "120 to 140": 5, "140 to 160": 3, "160 to 180": 2, "over 180": 5}, "percent_of_heat_by_branch": {"1": 31, "2": 26, "3": 26, "4": 4, "5": 2, "6": 2, "7 to 27": 10}, "modes_that_carry_the_most_heat": [{"branch": 1, "at": "q = (1/5, 0, −1/7)", "equivalent_wavevectors": 2, "frequency_cm-1": 14, "speed_km_per_s": 3.4, "lifetime_ps": 310, "percent_of_heat": 3.8}, {"branch": 3, "at": "q = (1/5, 1/15, −1/7)", "equivalent_wavevectors": 4, "frequency_cm-1": 37, "speed_km_per_s": 4.5, "lifetime_ps": 40, "percent_of_heat": 1.5}, {"branch": 3, "at": "q = (1/5, 1/15, 0)", "equivalent_wavevectors": 4, "frequency_cm-1": 41, "speed_km_per_s": 4.4, "lifetime_ps": 39, "percent_of_heat": 1.5}, {"branch": 3, "at": "q = (0, 1/15, 0)", "equivalent_wavevectors": 2, "frequency_cm-1": 28, "speed_km_per_s": 4.8, "lifetime_ps": 53, "percent_of_heat": 1.4}, {"branch": 3, "at": "q = (1/5, 0, 0)", "equivalent_wavevectors": 2, "frequency_cm-1": 30, "speed_km_per_s": 4.5, "lifetime_ps": 48, "percent_of_heat": 1.2}, {"branch": 1, "at": "q = (0, 0, 1/7)", "equivalent_wavevectors": 2, "frequency_cm-1": 14, "speed_km_per_s": 2.1, "lifetime_ps": 190, "percent_of_heat": 1.1}, {"branch": 3, "at": "q = (0, 1/15, 1/7)", "equivalent_wavevectors": 4, "frequency_cm-1": 42, "speed_km_per_s": 4.4, "lifetime_ps": 27, "percent_of_heat": 1.0}, {"branch": 2, "at": "q = (1/5, 0, −1/7)", "equivalent_wavevectors": 2, "frequency_cm-1": 15, "speed_km_per_s": 2.5, "lifetime_ps": 140, "percent_of_heat": 1.0}], "heat_capacity_weighted_anharmonic_linewidth_percent_of_frequency": 0.65, "cubic_forces_at_classical_thermal_displacements_percent_of_harmonic": 17, "four_phonon_percent_of_heat_carrying_phonons_scattering": 4, "tunnelling_percent_of_conductivity": 1}, "ground_state": {"method": "r²SCAN", "program": "dft", "energy_above_hull_meV_per_atom": 63, "magnetic_order": "antiferromagnetic"}, "notes_on_the_results": {"notes": ["The direction of the lowest principal value lies 7° from a.", "The conductivity would be 4% higher without four-phonon scattering, and unchanged in the relaxation-time approximation.", "Our own correction for the longest sound waves, which phono3py's mesh samples poorly, gives 9% of the conductivity.", "A separate calculation of its harmonic spectrum, by frozen waves, found no imaginary mode at its own wavevectors.", "The remaining notes are on the crystal's structure and ground state.", "The crystal's relaxation began in space group I4/m with 9 atoms in the primitive cell, and didn't keep that symmetry.", "The ground state's bands, in r²SCAN, touch or overlap only slightly, and that functional can close a real gap."]}, "run_times": {"this_property": ["Drawing of randomly displaced supercells: 2 s on 4 vCPUs (AMD EPYC).", "r²SCAN single point, 78 runs (spin-polarised): from 6.2 min (54 atoms, 3×3×3 k-mesh) to 40 min (90 atoms, 18 k-points) on 16 vCPUs, summing to 24 h.", "r²SCAN single point, 4 runs (90 atoms, spin-polarised): from 24 min (28 k-points) to 33 min (32 k-points) on 32 vCPUs (AMD EPYC), summing to 1.9 h.", "phono3py and FourPhonon, phonon Boltzmann transport with three-phonon scattering and randomly sampled four-phonon processes, after a fit of force constants to given forces (9 atoms, 1,050 three-phonon q-points): 3.9 min on 16 vCPUs (AMD EPYC).", "Together these used 445 vCPU-hours."]}}